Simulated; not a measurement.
{"formula": "Cs2Pd2RhS4", "space_group": "Fmmm", "property": "electric field gradients and quadrupole couplings", "method": {"name": "r²SCAN+rVV10", "program": "dft", "known_error": "In our tests on 74 crystals, none a known magnet or with a U, 83 quadrupole couplings lay typically 10% from the measured ones, but small ones can be far off, and in four salts with nearly degenerate d orbitals Fe's Mössbauer splittings were mostly 1.6 to 3 times too large."}, "notes": ["The gradients are for atoms at rest. Vzz is the tensor's principal value of largest size. A coupling is the size of eQVzz/h, for the isotope's tabulated quadrupole moment Q (Stone, IAEA, INDC(NDS)-0833, 2021).", "The gradients are those of the magnetic state, whose order, uneven filling of the orbitals or slight distortion can give a site a gradient or an asymmetry that the structure's symmetry forbids. Where it makes a site's atoms differ, the largest is given. An NQR line leaves out the hyperfine field of that order, which would split it.", "The remaining notes are on the crystal's structure and ground state.", "r²SCAN+rVV10 can choose the wrong magnetic order, or give one to a crystal that really has none."], "caution": "The crystal's structure or ground state is in some doubt; see the notes after the results.", "values": {"sites": {"Cs": {"Vzz_1e21_V_per_m2": -5.89, "asymmetry": 0.1, "isotope": "133Cs", "quadrupole_coupling_size_MHz": 0.488, "highest_NQR_line_MHz": 0.105}, "Pd": {"Vzz_1e21_V_per_m2": null}, "Rh": {"Vzz_1e21_V_per_m2": -17.0, "asymmetry": 0.19}, "S": {"Vzz_1e21_V_per_m2": 4.75, "asymmetry": 0.77, "Vzz_axis": "along a", "isotope": "33S", "quadrupole_coupling_size_MHz": 7.97, "highest_NQR_line_MHz": 4.36}}}, "structure": {"cell": {"a": 6.28, "b": 10.417, "c": 14.181}, "sites": [["Cs", "8i", 0, 0, 0.3372], ["Pd", "8e", 0.25, 0.25, 0], ["Rh", "4a", 0, 0, 0], ["S", "16m", 0, 0.1687, 0.1087]], "relaxed_in": "r²SCAN+rVV10", "starting_structure": "a calculated one from the Open Quantum Materials Database"}, "ground_state": {"method": "r²SCAN+rVV10", "program": "dft", "energy_above_hull_meV_per_atom": 32, "magnetic_order": "ferromagnetic", "kind_of_order_is_decided_in_this_method": false}, "notes_on_the_results": {"notes": ["In 10²¹ V/m², Vzz comes out as +6.85 (asymmetry 0.70) at Pd. That isn't given as a value, since it's what is left of large parts that cancel, on which our codes have disagreed.", "By Löwdin's projections, S's p orbital along the axis of Vzz holds 1.45 electrons, and the two across it 1.54 each on average. These counts move charge from anions to cations, so they compare only between sites with like neighbours, and to about 0.03 electron. In our tests an imbalance of under 0.2 electron followed the gradient poorly.", "The remaining notes are on the crystal's structure and ground state.", "The magnetic order is undecided, since the lowest states are too close to rank with confidence.", "Calculated moments can open a gap as narrow as this crystal's in one that is really a metal, as r²SCAN's do in TaSe₂, though a real gap may also be wider.", "The ground state leaves out spin–orbit coupling, which is strong on Rh, and can change or remove the moments, and with them the order and any gap."]}, "run_times": {"this_property": ["r²SCAN+rVV10 single point with electric field gradients, 2 runs (9 atoms, spin-polarised): 23 s (864 k-points) and 3.2 min (1,728 k-points) on 16 vCPUs.", "r²SCAN+rVV10 single point (9 atoms, 384 k-points, spin-polarised): 52 s on 16 vCPUs (Intel Xeon).", "Together these used 71 vCPU-minutes."]}}